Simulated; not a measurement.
{"formula": "RbRu(SO4)2", "space_group": "C2/m", "property": "band gap", "method": {"name": "HSE06, without phonons or spin–orbit coupling", "program": "dft", "known_error": "In our one test on a magnet of a 4d or 5d metal HSE06's gap was about 2 eV wider than the measured one, and in 44 magnetic insulators of 3d metals it missed by 0.7 eV on average."}, "notes": ["Whether the gap is direct is judged in the zone of the magnetic cell, which is twice as large as the crystal's primitive cell and folds its bands.", "An atomic sphere holds only a third to three quarters of a 4d or 5d ion's spin.", "The remaining notes are on the crystal's structure and ground state.", "r²SCAN can choose the wrong magnetic order, or give one to a crystal that really has none."], "caution": "The crystal's structure or ground state is in some doubt; see the notes after the results.", "structure": {"cell": {"a": 8.136, "b": 5.196, "c": 8.212, "beta": 95.64}, "sites": [["Rb", "2a", 0, 0, 0], ["Ru", "2c", 0, 0, 0.5], ["S", "4i", 0.3786, 0, 0.6893], ["O", "4i", 0.2538, 0, 0.5475], ["O", "4i", 0.317, 0, 0.8487], ["O", "8j", 0.0106, 0.2686, 0.3216]], "relaxed_in": "r²SCAN", "starting_structure": "a calculated one, made by putting other elements into a structure from the Materials Project or the Crystallography Open Database and relaxing it with the learned potential PET-OMat"}, "values": {"band_gap_eV": 2.41, "gap_type": "direct", "least_direct_gap_eV": 2.41, "sizes_of_the_largest_moments_within_atomic_spheres_μB": {"Ru": 0.65}}, "ground_state": {"method": "r²SCAN", "program": "dft", "energy_above_hull_meV_per_atom": 0, "band_gap_eV": 0.77, "magnetic_order": "antiferromagnetic"}, "notes_on_the_results": {"notes": ["The remaining notes are on the crystal's structure and ground state.", "The ground state leaves out spin–orbit coupling, which is strong on Ru, and can change or remove the moments, and with them the order and any gap."]}, "run_times": {"this_property": ["HSE06 single point (24 atoms, 32 k-points, spin-polarised): 62 s on 16 vCPUs (Intel Xeon)."]}}